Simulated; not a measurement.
{"material": "amorphous SiO₂/largely crystalline HfO₂ with an oxide layer of 75% Ca and 25% Na", "family": "dipole layers between amorphous silica and largely crystalline hafnia", "design": {"dopant": "Ca", "codopant": "Na", "share": 25}, "added_cations_1e14_per_cm2": {"Ca": 5.44, "Na": 1.81}, "method": "Learned potentials made this structure. NEP89 quenched the two films, and PET-MAD relaxed them, and then, with every mass set to 25 u, melted the middle of the stack at 5000 K, held it at 3200 K for 4.5 ps, cooled it to 1400 K in 9 ps and then to 100 K, and relaxed it. r²SCAN at 500 eV (PAW, Γ point, dipole correction) then relaxed it for up to 12 steps, towards 0.12 eV/Å. Atoms tagged 0 stayed where the potentials put them, and those tagged 2 moved as one body. The undoped stacks' and crystalline oxides' values were calculated beforehand in the DFT code, with the same PAW files. A threshold shift is the vacuum step of a blank, which is the same stack with a layer of HfO₂, less this stack's.", "check_against_measurements": "This method missed its check: for six elements, differences between mean shifts were 0.32 V off, where 0.25 was allowed and predicting no change gives 0.44. That supports a large change's direction, and not its size. The other quantities are unchecked. No measured shift was compared for Ca. No measured shift was compared for Na.", "limits": "There is no silicon channel, gate metal or fixed charge, and the layer was put at the interface by hand. The potentials have no explicit long-range electrostatics. PET-MAD's energies favour large dipoles more than r²SCAN's do, so it probably exaggerates differences between layers. The slab's free faces can set its gap. The melt's height is fixed by an assumed volume for each oxide, which the added thickness mostly repeats.", "note": "This is one small glass. Its step scatters from glass to glass by 0.6 to 1.2 V, depending on the layer, so only the mean of many is a prediction. A state's shares are as the DFT code divides it among the atoms, and another division would give other shares.", "zero_of_the_shifts": "The blank only adds HfO₂ to HfO₂, which should shift nothing, yet its vacuum step lies 0.26 ± 0.05 V from that of the stack with no layer, for an unknown cause. So the zero of these shifts is unsure by about that much, and those from the blank were mostly more negative than the measured ones.", "threshold_shift_of_all_cells_V": {"mean": -1.138, "standard_error": 0.086, "cells": 128, "mean_from_the_stack_with_no_layer": -0.874}, "r2SCAN": {"vacuum_step_hafnia_less_silica_eV": -1.323, "slab_gap_eV": 3.693, "highest_filled_state_shares": {"O": 0.95, "Si": 0.03, "Hf": 0.0, "Ca": 0.02, "Na": 0.0}, "lowest_empty_state_shares": {"O": 0.4, "Si": 0.0, "Hf": 0.6, "Ca": 0.0, "Na": 0.0}, "threshold_shift_V": 0.034, "largest_force_left_eV_per_angstrom": 0.072, "dopants": {"Ca": {"effective_coordination_number": 4.77, "oxygen_bond_angstrom": 2.329, "share_of_its_oxygens_on_Si": 0.65, "share_of_its_oxygens_on_Hf": 0.54}, "Na": {"effective_coordination_number": 4.08, "oxygen_bond_angstrom": 2.468, "share_of_its_oxygens_on_Si": 0.9, "share_of_its_oxygens_on_Hf": 0.2}}, "Si_O_Si_bridges": 40, "oxygens_on_one_Si": 16, "O_O_bonds": 0}, "structure_from_the_learned_potentials": {"cell_angstrom": [10.5, 10.5, 28.0], "elements": "O O O Si O Si Si Si Si O O O Si O O Si O O Si O Si O O Si O Si O Si O Si O O O O O Si O O Si O Si O O O O O O Si O O O O O O O Si O Si Si Si Si O Si O O O O O Si O O O O Hf O Hf Hf O O O O O O O O O Hf Hf O O O Hf O Hf O O O O Hf O Hf O O O Hf O Hf Hf O O O O Hf Hf Hf O Hf Hf O Hf O O O Hf Hf Hf O O O Hf O Hf O O O O O O O O Hf O O O Ca O Ca O O O O Ca Na Ca O Na O Ca Ca", "tags": "101001111001011111000011000010001111110101010010000100011110101101010100221221221222211121211122222122112111212212211112111122121221112121111222111111111111111", "positions_angstrom": [[3.068, 5.586, 9.658], [8.64, 5.703, 7.404], [1.969, 9.757, 9.04], [5.654, 4.928, 6.594], [6.681, 10.021, 8.703], [5.36, 0.387, 8.611], [10.161, 6.017, 13.099], [2.868, 6.37, 13.439], [1.732, 4.892, 9.109], [6.353, 4.644, 8.04], [8.553, 8.902, 7.286], [3.465, 5.107, 14.324], [1.719, 0.686, 8.385], [1.823, 1.289, 14.714], [7.344, 5.947, 11.544], [6.603, 0.069, 14.529], [4.35, 9.693, 8.048], [1.079, 2.143, 12.171], [2.967, 1.622, 5.816], [2.766, 3.223, 5.505], [8.082, 9.222, 8.783], [2.188, 3.916, 7.874], [7.791, 7.74, 9.511], [1.852, 2.697, 10.847], [8.873, 7.211, 5.257], [7.969, 4.474, 8.251], [9.904, 9.843, 5.245], [2.728, 4.519, 6.458], [9.623, 4.808, 12.1], [0.227, 0.651, 5.786], [0.451, 7.987, 6.626], [4.494, 1.259, 5.322], [3.372, 2.952, 11.106], [9.054, 10.027, 9.757], [8.35, 4.231, 9.795], [3.207, 8.794, 8.725], [1.376, 1.657, 9.615], [5.476, 6.541, 9.976], [8.563, 2.838, 5.863], [5.761, 0.418, 13.208], [8.208, 5.837, 5.833], [4.956, 0.814, 10.092], [2.876, 1.287, 7.41], [2.67, 10.478, 12.703], [8.455, 3.114, 7.476], [5.592, 3.574, 5.729], [9.587, 5.447, 14.569], [9.53, 8.482, 6.072], [0.432, 0.506, 7.401], [6.58, 5.996, 5.786], [1.726, 0.815, 5.124], [1.312, 5.982, 13.146], [4.114, 5.325, 6.72], [0.811, 6.047, 8.412], [7.326, 1.817, 5.447], [6.787, 7.22, 10.678], [0.107, 9.396, 15.542], [9.733, 10.473, 14.723], [3.964, 6.576, 10.5], [1.43, 6.865, 7.16], [1.449, 0.901, 13.166], [1.761, 5.754, 6.009], [8.176, 4.554, 11.428], [1.044, 4.035, 10.269], [8.563, 4.352, 5.177], [3.826, 6.302, 12.073], [5.712, 1.647, 7.561], [3.553, 8.154, 10.196], [5.797, 2.002, 5.99], [6.485, 8.396, 11.714], [2.737, 7.598, 7.791], [9.898, 2.016, 5.482], [8.157, 3.169, 21.063], [9.631, 10.168, 22.448], [4.484, 8.343, 18.103], [9.632, 3.168, 22.448], [1.793, 8.418, 21.344], [7.324, 8.542, 19.227], [0.427, 4.916, 22.815], [2.906, 6.668, 21.06], [1.776, 6.277, 16.659], [5.628, 6.67, 20.866], [8.486, 1.419, 22.876], [3.234, 4.918, 22.874], [8.155, 6.671, 21.064], [0.07, 2.536, 18.172], [3.586, 3.157, 18.864], [3.426, 10.049, 18.677], [0.426, 8.418, 22.818], [2.902, 2.718, 17.019], [5.626, 10.168, 20.867], [6.227, 8.782, 17.364], [5.502, 2.992, 18.095], [8.559, 6.803, 18.686], [0.38, 3.167, 20.86], [5.675, 1.418, 22.823], [2.909, 3.168, 21.059], [8.486, 8.42, 22.876], [4.38, 3.167, 22.45], [7.385, 3.388, 12.202], [7.044, 1.419, 21.352], [3.233, 1.419, 22.873], [9.778, 5.158, 18.258], [9.844, 8.37, 19.092], [7.045, 4.919, 21.35], [2.345, 10.185, 17.007], [0.625, 8.772, 17.43], [8.871, 10.119, 19.022], [0.377, 10.167, 20.861], [6.547, 4.659, 15.37], [0.378, 6.668, 20.861], [8.487, 4.921, 22.875], [1.007, 1.674, 16.624], [7.042, 8.419, 21.353], [1.796, 4.916, 21.344], [7.955, 3.273, 17.21], [6.339, 4.785, 17.252], [10.44, 5.543, 16.37], [6.716, 1.461, 15.402], [4.377, 10.168, 22.451], [2.017, 8.553, 19.098], [4.312, 5.1, 17.38], [2.382, 4.68, 19.256], [2.82, 4.574, 16.085], [1.794, 1.418, 21.344], [9.631, 6.668, 22.447], [10.465, 0.07, 17.908], [5.675, 4.917, 22.82], [0.919, 3.796, 15.949], [4.378, 6.667, 22.45], [5.63, 3.167, 20.866], [6.73, 1.528, 17.42], [3.199, 7.77, 14.105], [7.782, 10.188, 17.328], [3.233, 8.418, 22.872], [9.733, 1.42, 15.481], [0.426, 1.419, 22.815], [5.241, 0.23, 17.913], [8.181, 10.085, 14.239], [7.871, 1.498, 19.241], [9.048, 3.365, 18.938], [2.905, 10.168, 21.06], [8.155, 10.169, 21.064], [5.674, 8.418, 22.825], [4.551, 9.659, 11.739], [9.62, 7.436, 12.703], [5.343, 2.32, 11.722], [9.664, 7.325, 16.938], [2.729, 1.392, 19.298], [7.45, 4.985, 19.226], [10.456, 0.12, 13.237], [8.149, 3.283, 14.609], [6.012, 6.193, 13.719], [3.223, 6.63, 18.7], [6.983, 6.815, 17.328], [9.478, 1.688, 9.331], [5.839, 9.399, 15.418], [8.828, 9.248, 11.927], [3.295, 9.808, 14.867]]}, "structure_after_r2SCAN": {"cell_angstrom": [10.5, 10.5, 28.0], "elements": "O O O Si O Si Si Si Si O O O Si O O Si O O Si O Si O O Si O Si O Si O Si O O O O O Si O O Si O Si O O O O O O Si O O O O O O O Si O Si Si Si Si O Si O O O O O Si O O O O Hf O Hf Hf O O O O O O O O O Hf Hf O O O Hf O Hf O O O O Hf O Hf O O O Hf O Hf Hf O O O O Hf Hf Hf O Hf Hf O Hf O O O Hf Hf Hf O O O Hf O Hf O O O O O O O O Hf O O O Ca O Ca O O O O Ca Na Ca O Na O Ca Ca", "tags": "101001111001011111000011000010001111110101010010000100011110101101010100221221221222211121211122222122112111212212211112111122121221112121111222111111111111111", "positions_angstrom": [[3.082, 5.613, 9.631], [8.64, 5.703, 7.404], [1.996, 9.764, 9.032], [5.654, 4.928, 6.594], [6.681, 10.021, 8.703], [5.355, 0.374, 8.579], [10.133, 6.245, 12.985], [2.85, 6.62, 13.334], [1.748, 4.912, 9.091], [6.353, 4.644, 8.04], [8.553, 8.902, 7.286], [3.412, 5.403, 14.285], [1.719, 0.686, 8.385], [1.72, 1.525, 14.642], [7.328, 5.988, 11.544], [6.492, 0.378, 14.398], [4.365, 9.693, 7.954], [1.023, 2.33, 12.12], [2.967, 1.622, 5.816], [2.766, 3.223, 5.505], [8.082, 9.222, 8.783], [2.188, 3.916, 7.874], [7.804, 7.765, 9.53], [1.834, 2.754, 10.788], [8.873, 7.211, 5.257], [7.969, 4.474, 8.251], [9.904, 9.843, 5.245], [2.728, 4.519, 6.458], [9.648, 4.962, 12.055], [0.227, 0.651, 5.786], [0.451, 7.987, 6.626], [4.494, 1.259, 5.322], [3.357, 3.017, 11.019], [9.046, 10.078, 9.721], [8.369, 4.265, 9.789], [3.233, 8.817, 8.67], [1.364, 1.661, 9.609], [5.505, 6.546, 9.936], [8.563, 2.838, 5.863], [5.681, 0.631, 13.044], [8.208, 5.837, 5.833], [4.888, 0.784, 10.044], [2.876, 1.287, 7.41], [2.564, 10.65, 12.659], [8.455, 3.114, 7.476], [5.592, 3.574, 5.729], [9.512, 5.775, 14.461], [9.53, 8.482, 6.072], [0.432, 0.506, 7.401], [6.58, 5.996, 5.786], [1.726, 0.815, 5.124], [1.283, 6.265, 13.072], [4.114, 5.325, 6.72], [0.811, 6.047, 8.412], [7.326, 1.817, 5.447], [6.779, 7.26, 10.68], [-0.05, 9.714, 15.454], [9.606, 10.797, 14.622], [3.988, 6.622, 10.434], [1.43, 6.865, 7.16], [1.357, 1.094, 13.108], [1.761, 5.754, 6.009], [8.204, 4.627, 11.41], [1.013, 4.069, 10.218], [8.563, 4.352, 5.177], [3.824, 6.405, 12.01], [5.712, 1.647, 7.561], [3.611, 8.199, 10.135], [5.797, 2.002, 5.99], [6.404, 8.427, 11.704], [2.737, 7.598, 7.791], [9.898, 2.016, 5.482], [8.0, 3.576, 20.906], [9.474, 10.574, 22.291], [4.337, 8.727, 17.959], [9.476, 3.575, 22.291], [1.637, 8.824, 21.188], [7.176, 8.939, 19.08], [0.27, 5.323, 22.659], [2.75, 7.074, 20.903], [1.659, 6.65, 16.527], [5.471, 7.076, 20.709], [8.329, 1.826, 22.72], [3.078, 5.325, 22.717], [7.998, 7.078, 20.907], [-0.12, 2.893, 18.028], [3.47, 3.545, 18.745], [3.294, 10.437, 18.547], [0.269, 8.825, 22.662], [2.78, 3.068, 16.913], [5.47, 10.575, 20.71], [6.091, 9.151, 17.244], [5.369, 3.366, 17.943], [8.415, 7.191, 18.536], [0.223, 3.574, 20.703], [5.518, 1.824, 22.666], [2.752, 3.575, 20.903], [8.329, 8.827, 22.72], [4.224, 3.574, 22.293], [7.445, 3.443, 12.181], [6.887, 1.826, 21.195], [3.076, 1.826, 22.716], [9.63, 5.528, 18.142], [9.686, 8.771, 18.957], [6.888, 5.326, 21.193], [2.215, 10.527, 16.894], [0.484, 9.127, 17.33], [8.731, 10.529, 18.868], [0.221, 10.574, 20.704], [6.432, 5.011, 15.222], [0.221, 7.075, 20.704], [8.33, 5.327, 22.719], [0.89, 2.021, 16.518], [6.885, 8.826, 21.196], [1.639, 5.323, 21.188], [7.81, 3.638, 17.051], [6.206, 5.162, 17.089], [10.332, 5.899, 16.269], [6.563, 1.788, 15.239], [4.221, 10.574, 22.294], [1.884, 8.931, 18.982], [4.185, 5.468, 17.279], [2.238, 5.066, 19.095], [2.69, 4.924, 16.008], [1.638, 1.825, 21.187], [9.474, 7.075, 22.291], [10.345, 0.443, 17.774], [5.518, 5.324, 22.664], [0.795, 4.144, 15.846], [4.221, 7.073, 22.294], [5.473, 3.574, 20.709], [6.572, 1.9, 17.264], [3.246, 8.061, 13.886], [7.648, 10.573, 17.181], [3.076, 8.825, 22.715], [9.619, 1.76, 15.34], [0.269, 1.826, 22.659], [5.092, 0.608, 17.758], [8.065, 10.398, 14.13], [7.696, 1.887, 19.094], [8.882, 3.746, 18.79], [2.749, 10.575, 20.904], [7.998, 10.576, 20.907], [5.517, 8.825, 22.668], [4.43, 9.709, 11.754], [9.582, 7.629, 12.503], [5.354, 2.416, 11.561], [9.536, 7.669, 16.831], [2.576, 1.785, 19.155], [7.291, 5.382, 19.076], [10.349, 0.354, 13.147], [8.074, 3.595, 14.525], [5.94, 6.527, 13.59], [3.11, 7.018, 18.571], [6.838, 7.199, 17.179], [9.489, 1.733, 9.291], [5.719, 9.728, 15.296], [8.74, 9.451, 11.881], [3.208, 10.066, 14.808]]}, "run_times": ["melt and quench of 2 cells with the learned potential PET-MAD, 64 runs (159 atoms): 2,047 to 5,089 s each on 4 vCPUs (AMD EPYC, Intel Xeon).", "r²SCAN relaxation, 128 runs (159 atoms): 94 to 1,174 s each on 16 vCPUs (AMD EPYC, Intel Xeon).", "HSE06 single point, 4 runs (159 atoms): 416 to 817 s each on 16 vCPUs (AMD EPYC, Intel Xeon)."]}